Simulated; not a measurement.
{"formula": "Ca2CuZn3Ge4", "space_group": "P-4m2", "property": "Bader charges", "method": {"name": "r²SCAN, with Bader's analysis of the density", "program": "our DFT code", "known_error": "In our tests on over 100 crystals, our DFT code's and VASP's mean charges of an element differed by 0.01 e in the median, and by about 0.3 e at most, in perchlorates, where our DFT code's match a calculation with all the electrons."}, "notes": ["Sites are numbered by element in the order of the structure's list, and are given only where an element's atoms differ by 0.05 e or more.", "A Bader charge is not an oxidation state: in a salt it's usually smaller, and in an alloy it also counts how the atoms share the space.", "Our own script averages the atoms' charges, and gives any maximum of the density on a bond between two like atoms of a non-metal or metalloid to those atoms.", "Electrons between the atoms, as in an electride, count as an atom's unless the density has a maximum there."], "structure": {"cell": {"a": 4.182, "c": 10.659}, "sites": [["Ca", "2g", 0, 0.5, 0.2393], ["Cu", "1a", 0, 0, 0], ["Zn", "1b", 0.5, 0.5, 0], ["Zn", "2g", 0, 0.5, 0.641], ["Ge", "1c", 0.5, 0.5, 0.5], ["Ge", "1d", 0, 0, 0.5], ["Ge", "2g", 0, 0.5, 0.8685]], "relaxed_in": "r²SCAN", "starting_structure": "a calculated one from the Alexandria database"}, "values": {"mean_charges_e": {"Ca": 1.42, "Cu": -0.14, "Zn": 0.01, "Ge": -0.68}, "charges_of_unlike_sites_e": {"Zn1": 0.16, "Zn2": -0.06, "Ge1": -0.48, "Ge2": -0.48, "Ge3": -0.88}, "mean_basin_volumes_Å3": {"Ca": 14.3, "Cu": 15.9, "Zn": 16.5, "Ge": 23.1}}, "ground_state": {"method": "r²SCAN", "program": "our DFT code", "energy_above_hull_meV_per_atom": 38, "magnetic_order": "none"}, "run_times": {"this_property": ["Our DFT code, r²SCAN single point with Bader charges (10 atoms, 486 k-points): 49 s on 4 vCPUs (AMD EPYC)."]}}